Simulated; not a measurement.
{"formula": "RbCoTiTe3", "space_group": "P2_1/m", "property": "relaxed structure and formation energy", "method": {"name": "r²SCAN+rVV10", "program": "dft"}, "notes": ["A learned potential took the relaxation's first steps, and DFT finished it. No distortion of lower symmetry was looked for, except any that an order of spins or orbitals brings, so the crystal may be unstable against one.", "The values with spin–orbit coupling rest on a further run, with no atom moved and the spins started along c. All the others leave it out.", "The hull is built from a list of measured and predicted phases of these elements, in the same method. Most of those were relaxed by a learned potential and then loosely by DFT, which in a few left the potential's cell as it was.", "In our tests the cohesive energies of 22 transition metals missed by 0.4 eV per atom on average, and a compound carries its elements' errors in proportion.", "A label such as Te1 counts that element's sites, in the structure's order.", "Our list of phases has no other structure of this formula, so none was compared.", "Its gap is called direct or indirect in the zone of the magnetic cell, which is twice as large as the crystal's primitive cell and folds its bands.", "Its band edges weren't searched for again with spin–orbit coupling, so its gap with that may be too wide. Its two gaps alone don't show whether spin–orbit coupling has inverted the bands.", "r²SCAN's large moments can open a gap in a chalcogenide or pnictide of Fe, Co or Ni that is really a metal, as FeSe is, though a real gap may also be over twice as wide.", "r²SCAN+rVV10 can choose the wrong magnetic order, or give one to a crystal that really has none.", "r²SCAN puts the magnetic metals Cr, Fe and Co too low in energy beside many of their compounds, so this crystal's energy above the hull may be too high."], "caution": "Some of these results are doubtful; see the notes after them.", "structure": {"cell": {"a": 9.361, "b": 3.973, "c": 10.63, "beta": 117.47}, "sites": [["Rb", "2e", 0.0136, 0.25, 0.2636], ["Co", "2e", 0.5228, 0.25, 0.6017], ["Ti", "2e", 0.4684, 0.25, 0.1706], ["Te", "2e", 0.3402, 0.25, 0.8688], ["Te", "2e", 0.6797, 0.25, 0.4493], ["Te", "2e", 0.7519, 0.25, 0.8586]], "relaxed_in": "r²SCAN+rVV10", "before_relaxation": {"source": "a calculated one from the Alexandria database", "space_group": "P2_1/m", "cell": {"a": 9.815, "b": 3.876, "c": 10.542, "beta": 117.14}, "sites": [["Rb", "2e", 0.0088, 0.25, 0.251], ["Co", "2e", 0.5136, 0.25, 0.5958], ["Ti", "2e", 0.4737, 0.25, 0.1769], ["Te", "2e", 0.3403, 0.25, 0.8682], ["Te", "2e", 0.6744, 0.25, 0.4605], ["Te", "2e", 0.7365, 0.25, 0.8489]]}}, "values": {"formation_energy_eV_per_atom": -0.747, "energy_above_hull_meV_per_atom": 34, "cohesive_energy_eV_per_atom": 3.79, "band_gap_eV": 0.19, "gap_is_direct": true, "least_direct_gap_eV": 0.19, "density_g_per_cm3": 5.44, "volume_Å3_per_atom": 29.23, "magnetic_order": "antiferromagnetic", "kind_of_order_is_decided_in_this_method": true, "net_moment_μB_per_formula_unit": 0.0, "formation_energy_with_spin_orbit_eV_per_atom": -0.74, "band_gap_with_spin_orbit_eV": 0.07, "dimensions_of_bonding": 3, "is_polar": false, "nearest_neighbours_Å": {"Co–Te": 2.58, "Ti–Te": 2.7, "Rb–Te": 3.55}, "neighbours": {"Rb": "8 Te (7 at 3.55 to 3.85 and 1 at 4.40 Å), 2 Rb at 3.97 Å and 3 Co (2 at 4.37 and 1 at 4.45 Å)", "Co": "4 Te (1 at 2.58, 2 at 2.62 and 1 at 2.64 Å), 2 Co at 2.82 Å and 2 Ti at 3.10 Å [CoTe₄ tetrahedron, angles 98 to 115°]", "Ti": "6 Te at 2.70 to 2.86 Å and 2 Co at 3.10 Å [TiTe₆ octahedron, angles 79 to 105°]", "Te1": "3 Ti (2 at 2.83 and 1 at 2.86 Å) and 2 Rb at 3.55 Å", "Te2": "3 Co (2 at 2.62 and 1 at 2.64 Å), 1 Ti at 2.70 Å and 3 Rb (2 at 3.66 and 1 at 4.40 Å)", "Te3": "1 Co at 2.58 Å, 2 Ti at 2.78 Å and 3 Rb (2 at 3.62 and 1 at 3.85 Å)"}, "shortest_distances_of_other_pairs_Å": {"Ti–Ti": 3.97}, "lowest_mixture_of_other_formulas": [{"formula": "TiTe2", "space_group": "P-3m1", "share_of_atoms": 0.375, "formation_energy_eV_per_atom": -0.83, "structure_is_from": "the Materials Project"}, {"formula": "Rb4TiTe4", "space_group": "P2_1/c", "share_of_atoms": 0.375, "formation_energy_eV_per_atom": -1.189, "structure_is_by_analogy": true}, {"formula": "CoTe2", "space_group": "Pnnm", "share_of_atoms": 0.125, "formation_energy_eV_per_atom": -0.192, "structure_is_from": "the Materials Project"}, {"formula": "Co", "share_of_atoms": 0.125}], "energy_above_that_mixture_meV_per_atom": 34}, "notes_on_the_results": {"notes": ["Through its 4 Te, Co shares edges with 2 Co and 2 Ti, and corners with 2 Co (Co–Te–Co 98°) and 1 Ti. Through its 6 Te, Ti shares edges with 2 Co and 4 Ti, and a corner with 1 Co. That count leaves out Rb.", "The formation energy is relative to bcc Rb, ferromagnetic fcc Co (lower in r²SCAN+rVV10 than its usual form), ω-Ti (lower in r²SCAN+rVV10 than its usual form) and trigonal Te.", "In its magnetic order, a distortion shifts atoms by up to 0.02 Å, which is averaged out in the structure that is given."], "on_the_method": {"known_error": "On compounds with a large volume per atom in our tests, it missed measured formation enthalpies by 0.06 eV per atom and volumes by 1.7% on average. Its competing phases and elements may have used any of our builds. Put on one zero, their energies agreed within 0.13 meV per atom in nine of ten, but about one magnetic run in fifty ended in another state."}}, "run_times": {"relaxation_and_ground_state": ["The learned potential PET-OMat, first guess at the structure, which DFT may not use (12 atoms): 11 s on 4 vCPUs (Intel Xeon).", "r²SCAN+rVV10 single point (12 atoms, 32 k-points, spin-polarised): 27 s on 4 vCPUs (Intel Xeon).", "r²SCAN+rVV10 single point, 17 runs: from 6 s (12 atoms, 100 k-points, spin-polarised, light settings) to 4.0 min (24 atoms, 160 k-points, spin-polarised) on 16 vCPUs, summing to 14 min.", "r²SCAN+rVV10 relaxation, 3 runs (spin-polarised, 7 steps): from 55 s (12 atoms, 120 k-points) to 1.8 min (24 atoms, 60 k-points) on 16 vCPUs, summing to 4.0 min.", "r²SCAN+rVV10 single point with band energies, 6 runs (24 atoms, spin-polarised): from 77 s (24 k-points, bands at 12 k-points) to 4.9 min (160 k-points, bands at 113 k-points) on 16 vCPUs (Intel Xeon), summing to 20 min.", "r²SCAN+rVV10+SOC single point with band energies (24 atoms, 24 k-points, bands at 12 k-points): 3.7 min on 16 vCPUs (Intel Xeon).", "Together these used 11 vCPU-hours."]}}